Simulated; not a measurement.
{"formula": "BiAuF8", "space_group": "P2_1/m", "property": "relaxed structure and formation energy", "method": {"name": "r²SCAN+rVV10", "program": "dft", "known_error": "On layered crystals in our tests, it missed measured formation enthalpies by 0.08 eV per atom and volumes by 1.9% on average; but in 131 F-rich crystals, r²SCAN+rVV10, mostly without a U, made every volume smaller than the measured one, by 6% on average. Its competing phases and elements may have used one too. Put on one zero, their energies agreed within 0.13 meV per atom in nine of ten, but about one magnetic run in fifty ended in another state."}, "notes": ["A learned potential took the relaxation's first steps, and DFT finished it. No distortion of lower symmetry was looked for, except any that an order of spins or orbitals brings, so the crystal may be unstable against one.", "The values with spin–orbit coupling rest on a further run, with no atom moved. All the others leave it out. In our tests on four compounds of Pb, formation energies lay 0.12 eV per atom below measured enthalpies on average without the coupling, and 0.03 below with it.", "The hull is built from a list of measured and predicted phases of these elements, in the same method. Most of those were relaxed by a learned potential and then loosely by DFT, which in a few left the potential's cell as it was.", "In our tests the cohesive energies of 22 transition metals missed by 0.4 eV per atom on average, and a compound carries its elements' errors in proportion.", "Without spin–orbit coupling, which lowers free atoms of Tl, Pb, Bi and Po, the cohesive energy is too high.", "A label such as F1 counts that element's sites, in the structure's order.", "The formation energy is relative to rhombohedral Bi, fcc Au and F₂ molecules.", "Our list of phases has no other structure of this formula, so none was compared.", "In our tests on compounds of Rh, Ir, Pd, Pt or Au with oxygen or a halogen, the gap in r²SCAN+rVV10 was typically 30 to 50% narrower than HSE06's, which may itself be too wide."], "values": {"formation_energy_eV_per_atom": -1.678, "energy_above_hull_meV_per_atom": 0, "cohesive_energy_eV_per_atom": 3.02, "band_gap_eV": 1.74, "gap_is_direct": false, "least_direct_gap_eV": 1.78, "density_g_per_cm3": 6.62, "volume_Å3_per_atom": 14.0, "magnetic_order": "none", "formation_energy_with_spin_orbit_eV_per_atom": -1.645, "band_gap_with_spin_orbit_eV": 1.8, "least_direct_gap_with_spin_orbit_eV": 1.84, "dimensions_of_bonding": 3, "is_polar": false, "nearest_neighbours_Å": {"Au–F": 1.88, "Bi–F": 2.21}, "neighbours": {"Bi": "9 F at 2.21 to 2.72 Å", "Au": "6 F at 1.88 to 1.94 Å [AuF₆ octahedron, angles 86 to 95°]", "F1": "1 Au at 1.88 Å", "F2, F3, F4 and F6": "1 Au at 1.91 to 1.94 Å and 1 Bi at 2.44 to 2.72 Å (Au–F–Bi 122 to 172°)", "F5": "2 Bi at 2.21 and 2.27 Å (111° apart)"}, "shortest_distances_of_other_pairs_Å": {"Bi–Bi": 3.69}, "lowest_mixture_of_other_formulas": [{"formula": "BiF5", "space_group": "I4/m", "share_of_atoms": 0.429, "formation_energy_eV_per_atom": -1.98, "structure_is_from": "the Materials Project"}, {"formula": "Bi2Au5F21", "space_group": "P4_12_12", "share_of_atoms": 0.4, "formation_energy_eV_per_atom": -1.604}, {"formula": "AuF5", "space_group": "P2_1/c", "share_of_atoms": 0.171, "formation_energy_eV_per_atom": -0.967, "structure_is_by_analogy": true}], "energy_above_that_mixture_meV_per_atom": -21}, "structure": {"cell": {"a": 6.25, "b": 6.567, "c": 7.088, "beta": 105.66}, "sites": [["Bi", "2e", 0.0785, 0.25, 0.4196], ["Au", "2e", 0.6973, 0.25, 0.8078], ["F", "2e", 0.4404, 0.25, 0.8982], ["F", "2e", 0.5081, 0.25, 0.5467], ["F", "2e", 0.8863, 0.25, 0.0713], ["F", "2e", 0.9712, 0.25, 0.7278], ["F", "4f", 0.1977, 0.5326, 0.6037], ["F", "4f", 0.2958, 0.0412, 0.1957]], "relaxed_in": "r²SCAN+rVV10", "before_relaxation": {"source": "a guess, made by putting other elements into another crystal's structure, and relaxing or resizing it with learned potentials", "space_group": "P2_1/m", "cell": {"a": 6.38, "b": 6.621, "c": 7.132, "beta": 105.63}, "sites": [["Bi", "2e", 0.0785, 0.25, 0.423], ["Au", "2e", 0.7012, 0.25, 0.8094], ["F", "2e", 0.447, 0.25, 0.8972], ["F", "2e", 0.5126, 0.25, 0.5505], ["F", "2e", 0.8867, 0.25, 0.0724], ["F", "2e", 0.9695, 0.25, 0.7274], ["F", "4f", 0.1919, 0.5329, 0.6062], ["F", "4f", 0.2912, 0.0399, 0.1964]]}}, "notes_on_the_results": {"notes": ["Through its 9 F, Bi shares edges with 2 Bi, and corners with 5 Au. Through its 6 F, Au shares corners with 5 Bi.", "The AuF₅ in the mixture lies 11 meV per atom below a measured form, which is in space group Pnma (COD 1510145).", "The relaxed crystal is itself among the listed phases, one built by analogy with a form of SbAsF₈.", "No moments survive from a start with parallel spins.", "The band gap is indirect, from a point near k = (0.5, 0.2, 0) to a point near k = (0.08, 0, −0.39). The least direct gap lies at a point near k = (0.43, 0, 0.17). Here k is in the reciprocal axes of the conventional cell."]}, "run_times": {"relaxation_and_ground_state": ["The learned potential PET-MAD, first guess at the structure, which DFT may not use (20 atoms): 18 s on 4 vCPUs (AMD EPYC).", "r²SCAN+rVV10 single point (20 atoms, 36 k-points, spin-polarised): 12 s on 16 vCPUs (AMD EPYC).", "r²SCAN+rVV10 single point (20 atoms, 24 k-points): 10 s on 4 vCPUs (AMD EPYC).", "r²SCAN+rVV10 relaxation, 2 runs (20 atoms): 13 s (150 k-points, 2 steps) and 15 s (36 k-points, 9 steps) on 16 vCPUs (AMD EPYC).", "r²SCAN+rVV10 single point with band energies, 3 runs (20 atoms, 36 k-points): from 10 s (bands at 64 k-points) to 12 s (bands at 100 k-points) on 16 vCPUs (AMD EPYC), summing to 33 s.", "r²SCAN+rVV10 single point with band energies (20 atoms, 36 k-points, bands at 10 k-points): 15 s on 4 vCPUs (AMD EPYC).", "r²SCAN+rVV10+SOC single point with band energies (20 atoms, 24 k-points, bands at 17 k-points): 17 s on 16 vCPUs (AMD EPYC).", "Together these used 27 vCPU-minutes."]}}